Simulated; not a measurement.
{"formula": "CaCu3P2", "space_group": "C2/m", "property": "electric field gradients and quadrupole couplings", "method": {"name": "r²SCAN", "program": "dft", "known_error": "In our tests on 74 crystals, 83 quadrupole couplings of various elements lay typically 10% from the measured ones, and within 25% four times in five, though small ones can be far off."}, "notes": ["The gradients are for atoms at rest. Vzz is the tensor's principal value of largest size. A coupling is the size of eQVzz/h, for the isotope's tabulated quadrupole moment Q (Stone, IAEA, INDC(NDS)-0833, 2021). A site's number counts its element's sites in the structure's order."], "caution": "Some of these results are doubtful; see the notes after them.", "structure": {"cell": {"a": 14.575, "b": 3.881, "c": 7.002, "beta": 114.66}, "sites": [["Ca", "4i", 0.1507, 0, 0.0667], ["Cu", "4i", 0.0457, 0, 0.3758], ["Cu", "4i", 0.3141, 0, 0.5624], ["Cu", "4i", 0.404, 0, 0.3248], ["P", "4i", 0.1917, 0, 0.6902], ["P", "4i", 0.4813, 0, 0.8231]], "relaxed_in": "r²SCAN", "starting_structure": "a calculated one from the Alexandria database"}, "values": {"sites": {"Ca": {"Vzz_1e21_V_per_m2": -0.62, "asymmetry": 0.14, "isotope": "43Ca", "quadrupole_coupling_size_MHz": 0.613, "highest_NQR_line_MHz": 0.131}, "Cu1": {"Vzz_1e21_V_per_m2": 1.95, "asymmetry": 0.2, "Vzz_axis": "at 81° to its shortest bond (to P)", "isotope": "63Cu", "quadrupole_coupling_size_MHz": 10.4, "highest_NQR_line_MHz": 5.21}, "Cu2": {"Vzz_1e21_V_per_m2": -2.04, "asymmetry": 0.32, "Vzz_axis": "towards a neighbouring P", "isotope": "63Cu", "quadrupole_coupling_size_MHz": 10.8, "highest_NQR_line_MHz": 5.51}, "Cu3": {"Vzz_1e21_V_per_m2": 3.97, "asymmetry": 0.14, "Vzz_axis": "at 85° to its shortest bond (to P)", "isotope": "63Cu", "quadrupole_coupling_size_MHz": 21.1, "highest_NQR_line_MHz": 10.6}, "P1": {"Vzz_1e21_V_per_m2": -0.63, "asymmetry": 0.6}, "P2": {"Vzz_1e21_V_per_m2": 8.48, "asymmetry": 0.01}}}, "ground_state": {"method": "r²SCAN", "program": "dft", "energy_above_hull_meV_per_atom": 8, "magnetic_order": "none"}, "notes_on_the_results": {"notes": ["By Löwdin's projections, Cu1's d orbitals hold 9.75 electrons, and dxy + dx²−y² − (dxz + dyz)/2 − dz² is −0.07, with z along the axis of Vzz; Cu2's d orbitals hold 9.76 electrons, and dxy + dx²−y² − (dxz + dyz)/2 − dz² is +0.04, with z along the axis of Vzz; Cu3's d orbitals hold 9.74 electrons, and dxy + dx²−y² − (dxz + dyz)/2 − dz² is −0.04, with z along the axis of Vzz. These counts move charge from anions to cations, so they compare only between sites with like neighbours, and to about 0.03 electron. A positive imbalance makes Vzz more positive, but uneven p orbitals, which aren't counted, often outweigh it.", "At Ca, P1 and P2, a coarser mesh of k-points may change the gradient by up to a quarter, or by 0.04 × 10²¹ V/m² where it is small."]}, "run_times": {"this_property": ["r²SCAN single point with electric field gradients, 2 runs (12 atoms): 17 s (525 k-points) and 32 s (1,152 k-points) on 16 vCPUs (AMD EPYC).", "r²SCAN single point (12 atoms, 525 k-points): 22 s on 16 vCPUs (AMD EPYC).", "Together these used 19 vCPU-minutes."]}}